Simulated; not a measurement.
{"formula": "YbMnO4", "space_group": "I4_1/amd", "property": "band gap", "method": {"name": "HSE06, without phonons or spin–orbit coupling", "program": "dft", "known_error": "In our tests on 44 magnetic insulators of 3d metals, HSE06 missed the measured gap, mostly an edge of absorption, by 0.7 eV on average, and was usually too wide."}, "notes": ["The least direct gap is taken within one spin.", "HSE06's band edges were sought on its k-mesh, at points where the ground state's bands lie at or near their edges, and where its own levels pointed to a narrower gap. So a place that symmetry doesn't fix is usually taken from those bands, and is only rough.", "HSE06 can hold up moments and open a false gap in a compound that is really a metal, as many with one d electron or a mixed valence are.", "HSE06 with spin–orbit coupling isn't set up here for magnets.", "Spin–orbit coupling, which is left out, splits a partly filled f shell, and may change this gap markedly.", "Coordinates of k are in the reciprocal axes of the conventional cell.", "The remaining notes are on the crystal's structure and ground state.", "r²SCAN binds trivalent Yb too weakly, by about 0.6 eV for each Yb atom beyond its usual error, and divalent YbCl₂ by 0.4, in our tests against measurement. It also puts Yb's filled 4f levels too high, which narrows the gap of a compound of divalent Yb or closes it.", "r²SCAN+U can choose the wrong magnetic order, or give one to a crystal that really has none."], "caution": "The crystal's structure or ground state is in some doubt; see the notes after the results.", "values": {"band_gap_eV": 2.4, "gap_type": "indirect", "valence_top_at": "Γ", "conduction_bottom_at": "near k = (0, 0, 0.7)", "least_direct_gap_eV": 2.46, "least_direct_gap_at": "Γ", "band_gap_with_spin_orbit_eV": null, "sizes_of_the_largest_moments_within_atomic_spheres_μB": {"Mn": 1.54, "Yb": 0.99}}, "structure": {"origin_choice": 2, "cell": {"a": 7.02, "c": 6.159}, "sites": [["Yb", "4a", 0, 0.75, 0.125], ["Mn", "4b", 0, 0.25, 0.375], ["O", "16h", 0, 0.0663, 0.1992]], "relaxed_in": "r²SCAN+U (U = 1.7 eV on Mn)", "starting_structure": "a guess, made by putting other elements into another crystal's structure, and relaxing or resizing it with learned potentials"}, "ground_state": {"method": "r²SCAN+U", "program": "dft", "energy_above_hull_meV_per_atom": 182, "band_gap_eV": 0.0, "band_gap_with_spin_orbit_eV": 0.0, "magnetic_order": "ferrimagnetic", "kind_of_order_is_decided_in_this_method": false}, "notes_on_the_results": {"notes": ["Both edges belong to the majority spin.", "The structure was relaxed as a metal's, since r²SCAN+U leaves it no gap.", "The remaining notes are on the crystal's structure and ground state.", "The magnetic order is undecided, since the lowest states are too close to rank with confidence.", "The crystal comes out as a metal with its U, which suits insulators: a U favours moments, and an order of charges or orbitals that would open a gap can be missed.", "Spin–orbit coupling takes the ground state's density of states at the Fermi level from 0.26 to 1.51 per eV per atom. So large a change may come from a sharp peak, and is then unreliable."]}, "run_times": {"this_property": ["HSE06 single point with band energies, 2 runs (12 atoms, 5×5×5 k-mesh, spin-polarised): 3.3 min (bands at 3 k-points) and 6.7 min (bands at 8 k-points) on 16 vCPUs."]}}